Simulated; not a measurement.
{"formula": "Ti5Ir4Pd", "space_group": "P4/mmm", "property": "orbital make-up of the electronic states", "method": {"name": "r²SCAN, with Löwdin's projections of the states", "program": "our DFT code", "known_error": "In our tests on 61 crystals, our DFT code and VASP agreed within 0.05 eV on a centre and 1 point on a share nine times in ten, but another choice of orbitals often changes a share by 10 to 60% of itself, and typically moves a centre by 0.1 eV, or by 0.3 for an early metal's d and 0.7 for a metal's p."}, "notes": ["Our DFT code projects the states on free atoms' orbitals, made orthogonal by Löwdin's method, and our own script averages over energy, so counts and shares are approximate.", "A shell's centre is the mean energy of the middle 80% of its filled states, over all its element's atoms, and its marks are the means around their 10% and 90% points. Its count includes its share of the bonds, so a formally empty shell has one too.", "Energies are from the Fermi level, and states are counted down to −12 eV, or −17 for Ti 3d. A shell may have gaps between its marks, so its centre is a mean and needn't be a level. Weight in a distant band can pull a mark far out, and the centre too.", "Densities of states are of both spins, and are converged to about 5%, except beside narrow peaks and in dips. Those at the Fermi level are averaged over about 0.1 eV, so beside a steep edge they take in its tail.", "The rest of the states lies in shells that aren't named, such as most elements' outer s, or in no orbital, as between the atoms. Most metals' empty p shells aren't projected on, so their neighbours' counts and shares take in part of that weight.", "These states are calculated without spin–orbit coupling, which would split Ir 5d.", "The remaining notes are on the crystal's structure and ground state.", "r²SCAN can give a metal moments that are too large, or that the real one lacks, and can choose the wrong order."], "caution": "The crystal's structure or ground state is in some doubt; see the notes after the results.", "values": {"filled_shells": {"Ti 3d": {"electrons_per_atom": 2.8, "centre_eV": -2.64, "lower_mark_eV": -5.3, "upper_mark_eV": -0.3}, "Ir 5d": {"electrons_per_atom": 8.0, "centre_eV": -3.66, "lower_mark_eV": -5.4, "upper_mark_eV": -1.8}, "Pd 4d": {"electrons_per_atom": 9.3, "centre_eV": -3.8, "lower_mark_eV": -5.0, "upper_mark_eV": -2.3}}, "states_at_the_fermi_level_per_eV_per_atom": 0.84, "mean_states_per_eV_per_atom_in_ranges_from_the_fermi_level": {"−1.5 to 0 eV": 0.58, "−0.3 to 0 eV": 0.82, "0 to 0.3 eV": 0.88, "0 to 1.5 eV": 1.18}, "shares_at_the_fermi_level_percent": {"Ti 3d": 67, "Ir 5d": 17, "Pd 4d": 4, "the rest": 13}, "states_at_the_fermi_level_per_eV_per_atom_of_its_element": {"Ti 3d": 1.12, "Ir 5d": 0.35, "Pd 4d": 0.33}}, "structure": {"cell": {"a": 2.915, "c": 17.689}, "sites": [["Ti", "1a", 0, 0, 0], ["Ti", "2g", 0, 0, 0.1972], ["Ti", "2g", 0, 0, 0.393], ["Ir", "2h", 0.5, 0.5, 0.1022], ["Ir", "2h", 0.5, 0.5, 0.2936], ["Pd", "1d", 0.5, 0.5, 0.5]], "relaxed_in": "r²SCAN", "starting_structure": "a calculated one from the Alexandria database"}, "ground_state": {"method": "r²SCAN", "program": "our DFT code", "energy_above_hull_meV_per_atom": 25, "magnetic_order": "antiferromagnetic", "kind_of_order_is_decided_in_this_method": false}, "notes_on_the_results": {"notes": ["Within 1.5 eV of the Fermi level the density of states, per eV and atom and averaged over about 0.1 eV, is highest (1.59) at the upper end of that range. Within 1.5 eV of the Fermi level it is lowest (0.41) at −0.75 eV.", "The remaining notes are on the crystal's structure and ground state.", "The magnetic order is undecided, since the lowest states are too close to rank with confidence."]}, "run_times": {"this_property": ["Our DFT code, r²SCAN single point with density of states (20 atoms, 432 k-points, 1,452-point k-mesh for the density of states, spin-polarised): 3.0 min on 16 vCPUs (AMD EPYC)."]}}